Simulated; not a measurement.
{"formula": "YNi7O12", "space_group": "Im-3", "property": "relaxed structure and formation energy", "method": {"name": "r²SCAN+U (U = 2.4 eV on Ni)", "program": "dft", "known_error": "On oxides and halides with a U in our tests, it missed measured formation enthalpies by 0.03 eV per atom and volumes by 1% on average. Its competing phases and elements may have used any of our builds. Put on one zero, their energies agreed within 0.13 meV per atom in nine of ten, but about one magnetic run in fifty ended in another state."}, "notes": ["A learned potential took the relaxation's first steps, and DFT finished it. No distortion of lower symmetry was looked for, except any that an order of spins or orbitals brings, so the crystal may be unstable against one.", "The hull is built from a list of measured and predicted phases of these elements, in the same method. Most of those were relaxed by a learned potential and then loosely by DFT, which in a few left the potential's cell as it was.", "The energies of the metals with a U, and of O₂, F₂ and Cl₂, each have a shift that is fitted to measured formation enthalpies.", "The states at the Fermi level are averaged over about 0.1 eV.", "A label such as Ni1 counts that element's sites, in the structure's order.", "The formation energy is relative to hcp Y (ferromagnetic in r²SCAN, unlike the real metal; the moments lower that metal by about 40 meV per Y atom), Ni's fitted energy and O₂'s fitted energy.", "Our list of phases has no other structure of this formula, so none was compared.", "r²SCAN+U can choose the wrong magnetic order, or give one to a crystal that really has none."], "caution": "Some of these results are doubtful; see the notes after them.", "structure": {"cell": {"a": 7.189}, "sites": [["Y", "2a", 0, 0, 0], ["Ni", "6b", 0, 0.5, 0.5], ["Ni", "8c", 0.25, 0.25, 0.25], ["O", "24g", 0, 0.1744, 0.3071]], "relaxed_in": "r²SCAN+U (U = 2.4 eV on Ni)", "before_relaxation": {"source": "a calculated one from the Open Quantum Materials Database", "space_group": "Im-3", "cell": {"a": 7.19}, "sites": [["Y", "2a", 0, 0, 0], ["Ni", "6b", 0, 0.5, 0.5], ["Ni", "8c", 0.25, 0.25, 0.25], ["O", "24g", 0, 0.1741, 0.3065]]}}, "values": {"formation_energy_eV_per_atom": -1.305, "energy_above_hull_meV_per_atom": 72, "band_gap_eV": 0.0, "states_at_fermi_level_per_eV_per_atom": 0.15, "unenhanced_sommerfeld_coefficient_mJ_per_K2_per_mol_of_atoms": 0.36, "density_g_per_cm3": 6.18, "volume_Å3_per_atom": 9.29, "magnetic_order": "ferromagnetic", "kind_of_order_is_decided_in_this_method": true, "net_moment_μB_per_formula_unit": 7.0, "dimensions_of_bonding": 3, "is_polar": false, "nearest_neighbours_Å": {"Ni–O": 1.87, "Y–O": 2.54}, "neighbours": {"Y": "12 O at 2.54 Å [YO₁₂ icosahedron]", "Ni1": "4 O at 1.87 Å [NiO₄ square, angles 84 to 96°]", "Ni2": "6 O at 1.92 Å [NiO₆ octahedron]", "O": "3 Ni (1 at 1.87 and 2 at 1.92 Å) and 1 Y at 2.54 Å"}, "shortest_distances_of_other_pairs_Å": {"Y–Ni": 3.11, "Ni–Ni": 3.11}, "lowest_mixture_of_other_formulas": [{"formula": "Ni7O8", "space_group": "Fm-3m", "share_of_atoms": 0.643, "formation_energy_eV_per_atom": -1.166, "structure_is_from": "our own calculations"}, {"formula": "YNiO3", "space_group": "Pnma", "share_of_atoms": 0.25, "formation_energy_eV_per_atom": -2.508, "structure_is_from": "the Materials Project"}, {"formula": "O2", "share_of_atoms": 0.107}], "energy_above_that_mixture_meV_per_atom": 72}, "notes_on_the_results": {"notes": ["Through its 12 O, Y shares faces with 8 Ni, and edges with 6 Ni. Through its 4 O, Ni1 shares edges with 2 Y, and corners with 8 Ni (Ni–O–Ni 110°). Through its 6 O, Ni2 shares faces with 2 Y, and corners with 12 Ni (Ni–O–Ni 110 to 139°).", "The Ni ions lie on a symmetry axis and, by a rough count from the net moment, may have their d level partly filled, and no run started from a Jahn–Teller distortion that alternates from ion to ion. So r²SCAN+U could have missed a gap that needs such a distortion, or an order of the orbitals or charges.", "Occupations of the d shells' natural orbitals, out of 1 for each spin, with U = 2.4 eV on Ni: Ni1, majority 1.00, 0.99 × 3, 0.69 and minority 1.00 × 2, 0.99, 0.37, 0.12; Ni2, majority 1.00, 0.99 × 2, 0.83 × 2 and minority 1.00, 0.99 × 2, 0.26 × 2.", "The electrons with a U may settle in several states, and this is the lowest that a search found in this cell.", "The crystal comes out as a metal with its U, which suits insulators: a U favours moments, and an order of charges or orbitals that would open a gap can be missed."]}, "run_times": {"relaxation_and_ground_state": ["The learned potential PET-OMat, first guess at the structure, which DFT may not use (20 atoms): 8 s on 4 vCPUs (AMD EPYC).", "r²SCAN+U single point, 16 runs (20 atoms, spin-polarised): from 4 s (3×3×3 k-mesh, light settings) to 2.2 min (4×4×4 k-mesh) on 4 vCPUs, summing to 6.5 min.", "r²SCAN+U single point, 7 runs (20 atoms, spin-polarised): from 5 s to 22 s (both of those: 4×4×4 k-mesh) on 16 vCPUs, summing to 69 s.", "r²SCAN+U search for the lowest filling of the orbitals, 3 runs (20 atoms, 3×3×3 k-mesh, spin-polarised, light settings): 6 s to 3.0 min each on 4 vCPUs, summing to 3.7 min.", "r²SCAN+U relaxation (20 atoms, 6×6×6 k-mesh, spin-polarised, 6 steps): 10 s on 16 vCPUs (AMD EPYC).", "r²SCAN+U single point, 4 runs (20 atoms, 6×6×6 k-mesh, light settings): from 11 s to 21 s (spin-polarised) on 4 vCPUs (AMD EPYC), summing to 71 s.", "r²SCAN+U single point, 9 runs (spin-polarised): from 11 s (20 atoms, 6×6×6 k-mesh, light settings) to 55 s (40 atoms, 108 k-points, light settings) on 16 vCPUs (AMD EPYC), summing to 4.5 min.", "r²SCAN+U relaxation (20 atoms, 6×6×6 k-mesh, spin-polarised, 5 steps): 24 s on 16 vCPUs (AMD EPYC).", "r²SCAN+U single point with band energies, 2 runs (20 atoms, 8×8×8 k-mesh, spin-polarised): 16 s (bands at 19 k-points) and 25 s (bands at 90 k-points) on 16 vCPUs (AMD EPYC).", "r²SCAN+U single point with band energies (20 atoms, 8×8×8 k-mesh, bands at 23 k-points, spin-polarised): 44 s on 4 vCPUs (Intel Xeon 6975P-C).", "Together these used 2.7 vCPU-hours."]}}